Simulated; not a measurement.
{"formula": "CoGa3", "space_group": "P4_2/mnm", "property": "relaxed structure and ground state", "method": {"name": "PBE", "program": "VASP 6.6.1", "in_general": "The crystal is relaxed with density functional theory in VASP, a plane-wave PAW code, using PBE, a GGA functional, with spin. DFT starts from a learned potential's guess (PET-MAD or PET-OMat) where that lies near the starting structure, and from the starting structure too where the guess goes far. A few collinear magnetic orders are tried wherever a moment survives, and the relaxation keeps the starting symmetry unless such an order lowers it. All this is at 0 K, for perfectly ordered crystals, without zero-point energy, spin–orbit coupling, a Hubbard U or long-range dispersion forces. VASP gives the energies, forces and stresses, and our own optimiser moves the atoms and the cell, with the stress corrected for the finite cutoff."}, "structure": {"cell": {"a": 6.266, "c": 6.481}, "sites": [["Co", "4f", 0.1552, 0.1552, 0], ["Ga", "4c", 0, 0.5, 0], ["Ga", "8j", 0.3479, 0.3479, 0.2567]], "relaxed_in": "PBE", "starting_structure": "a measured one from the Crystallography Open Database", "before_relaxation": {"space_group": "P4_2/mnm", "cell": {"a": 6.23, "c": 6.431}, "sites": [["Co", "4f", 0.1538, 0.1538, 0], ["Ga", "4c", 0, 0.5, 0], ["Ga", "8j", 0.348, 0.348, 0.2546]]}}, "values": {"volume_Å3_per_atom": 15.91, "density_g_per_cm3": 7.0, "formation_energy_eV_per_atom": -0.254, "band_gap_eV": 0.0, "magnetic_order": "none"}, "measured": ["Measured at an unlisted temperature: a = 6.230 Å and c = 6.431 Å (Journal of Solid State Chemistry 164, 100, 2002; COD 1536084). The relaxed volume is 1.9% larger. In the measured cell, the relaxed fractional coordinates put every atom within 0.02 Å of its measured place."], "notes_on_the_results": {"notes": ["Relaxed CoGa₃: space group P4_2/mnm, 16 atoms in the primitive cell, 15.91 Å³ per atom, 7.00 g/cm³", "Neighbours: Co has 8 Ga (2 at 2.37, 2 at 2.38 and 4 at 2.49 Å) and 1 Co at 2.75 Å. Ga1 has 2 Co at 2.37 Å (180° apart) and 8 Ga (4 at 2.85 and 4 at 2.90 Å). Ga2 has 3 Co (1 at 2.38 and 2 at 2.49 Å) and 5 Ga (1 at 2.70, 2 at 2.85 and 2 at 2.90 Å).", "Formation energy: −0.254 eV per atom, from ferromagnetic hcp Co (space group P6_3/mmc) and α-Ga (space group Cmce).", "Magnetism: no moments. No lower state came from starting with parallel or opposed spins.", "Band gap (PBE): none, as the valence and conduction bands overlap, by at least 0.62 eV. The density of states at the Fermi level, averaged over about 0.1 eV, is 0.22 per eV per atom."]}, "run_times": {"this_calculation": ["VASP, PBE single point, 11 runs: from 35 s (16 atoms, 3×3×3 k-mesh, spin-polarised, light settings) to 8.2 min (32 atoms, 75 k-points, spin-polarised, light settings) on 32 vCPUs, summing to 29 min.", "The learned potential PET-OMat, finite-difference Hessian to precondition DFT's relaxation (16 atoms): 10 s on 4 vCPUs (AMD EPYC).", "VASP, PBE relaxation (16 atoms, 5×5×5 k-mesh, 3 steps): 2.4 min on 32 vCPUs (AMD EPYC).", "VASP, PBE single point with band energies (16 atoms, 192 k-points, bands at 270 k-points): 8.6 min on 32 vCPUs (AMD EPYC).", "Together these used 21 vCPU-hours."]}}